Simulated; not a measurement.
{"formula": "Cu4SiP8", "space_group": "I4_1/a", "property": "surface energy and band edges", "of": {"face": "(1 0 1)", "termination": "P, with CuP at 0.48 Å beneath it as cut"}, "method": {"name": "r²SCAN on a slab", "program": "dft"}, "notes": ["The cut breaks 9.8 Cu–P (2.30 to 2.33 Å) and 2.4 P–P (2.22 Å) bonds per nm², besides 3.7 Cu–Cu (2.47 Å) contacts, for the two new faces together.", "The slab is bare and stoichiometric. A learned potential (PET-OMat) chose its cut and starting positions, from which r²SCAN relaxed it, with its middle held.", "The remaining notes are on the crystal's structure and ground state.", "The gap in r²SCAN is typically 20 to 30% too narrow, by our tests."], "caution": "Some of these results are doubtful; see the notes after them.", "structure": {"origin_choice": 2, "cell": {"a": 12.182, "c": 5.7}, "sites": [["Cu", "16f", 0.0121, 0.0481, 0.6893], ["Si", "4a", 0, 0.25, 0.125], ["P", "16f", 0.0886, 0.1356, 0.3715], ["P", "16f", 0.1536, 0.4776, 0.1041]], "relaxed_in": "r²SCAN", "starting_structure": "a calculated one from the Materials Project", "slab": {"atoms": 78, "thickness_A": 15.5, "surface_cell": {"a": 9.07, "b": 9.07, "gamma": 84.3}}}, "values": {"surface_energy_J_per_m2": null, "ionisation_energy_eV": null, "electron_affinity_eV": null}, "ground_state": {"method": "r²SCAN", "program": "dft", "energy_above_hull_meV_per_atom": 8, "magnetic_order": "none"}, "notes_on_the_results": {"notes": ["More than 3.5 Å below the face, neighbouring atoms move 0.8 Å against each other as the slab relaxes, so it may no longer be a piece of this crystal. So its figures are unreliable, and none is given as a value."], "on_the_method": {"known_error": "None applies, since it gives no value."}}, "run_times": {"this_property": ["The learned potential PET-OMat, first guess at the structure, which DFT may not use (26 atoms): 8 s on 4 vCPUs (AMD EPYC).", "The learned potential PET-OMat, screening and relaxations of candidate slabs, 5 runs: from 88 s (at most 128 atoms, 1 face) to 9.6 min (at most 128 atoms, 12 faces) on 16 vCPUs, summing to 22 min.", "r²SCAN relaxation in a fixed cell, 8 runs (cell with vacuum): from 24 s (52 atoms, 6 k-points, 7 steps) to 2.3 min (78 atoms, 16 k-points, 8 steps) on 16 vCPUs (AMD EPYC), summing to 7.9 min.", "r²SCAN single point, 11 runs: from 14 s (26 atoms, 90 k-points) to 2.1 min (78 atoms, 60 k-points, cell with vacuum) on 16 vCPUs (AMD EPYC), summing to 9.6 min.", "r²SCAN single point (26 atoms, 80 k-points): 53 s on 4 vCPUs (AMD EPYC).", "r²SCAN single point with band energies, 3 runs (78 atoms, cell with vacuum): from 68 s (15 k-points, bands at 18 k-points) to 3.1 min (60 k-points, bands at 22 k-points) on 16 vCPUs, summing to 6.8 min.", "r²SCAN single point with band energies, 2 runs (26 atoms, bands at 1 k-point): 15 s (45 k-points) and 16 s (24 k-points) on 4 vCPUs (AMD EPYC).", "HSE06 single point with band energies (26 atoms, 45 k-points, bands at 4 k-points): 59 s on 16 vCPUs (AMD EPYC).", "HSE06 single point, 2 runs (52 atoms, cell with vacuum): 2.1 min (6 k-points) and 3.2 min (12 k-points) on 16 vCPUs (AMD EPYC).", "Together these used 14 vCPU-hours.", "These runs were for 3 cuts of its faces together."]}}